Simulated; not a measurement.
{"fragment": "CH3I", "formula": "CH3I", "face": "TiSi(210)", "about": "Part of a network of reactions for the thermal atomic layer deposition of TiSi on itself. The slab was cut from the crystal at rev-vdW-DF2's lattice (a = 6.520, b = 3.632, c = 4.994 Å), and is 8.2 Å thick, with its lowest 56% of atoms held and Si outermost. In rev-vdW-DF2 it had the lowest surface energy of 38 endings of 9 low-index faces that aren't polar, each in its smallest cell, at chemical potentials midway between those of the film's equilibria with its two neighbouring solids. In rev-vdW-DF2's tests of this slab with Cl, CO and an adatom, a finer k-mesh than the energies' moved an energy of adsorption by up to 0.005 eV (0.3%), a wider cell (where the site was the same) by 0.006 eV (0.4%), and more held layers by 0.03 eV (1.6%), where the percentages are of those energies' mean size.", "method": "Plane-wave PAW DFT. rev-vdW-DF2 made the structures and vibrations, from starts that learned potentials proposed, and r²SCAN+rVV10, optB88-vdW and RPBE are single points on those structures. optB88-vdW is close kin to rev-vdW-DF2, so their agreement shows little, and RPBE has no dispersion, so it binds large fragments too weakly. A star marks what is adsorbed. Each fragment is alone in its cell on a clean face, where a film that grows is crowded and rough. Energies are electronic, with no zero-point energy unless they say so. The slab is Ti32Si32, with its lowest 36 atoms held, in a cell of 0.97 nm² by 25 Å, with a dipole correction. Its k-mesh is 2×2 shifted for structures and 3×3 shifted for energies, which are extrapolated from a Gaussian smearing of 0.2 eV. Each energy had a search for lower electronic states. rev-vdW-DF2's also tested for a magnet, and the other methods have spin only where it found one. Free molecules and solids were relaxed in rev-vdW-DF2 too, in cells and meshes of their own, and each method has one cutoff for them and the slab. Atoms count as bonded within 1.22 times the sum of their covalent radii plus 0.1 Å, and hollows of different stacking aren't told apart. Wavenumbers are with the slab held still, so by the reduced mass the stretch of a bond to one of its atoms is too low, by up to about half where that atom is much the lighter.", "search": "The learned potential PET-MAD relaxed 40 starts, which were made by docking it at random sites. It then tried 16 changes to the lowest. Another learned potential relaxed 96 more starts. DFT relaxed 5 of the proposed structures.", "known_errors": ["Against 9 binding energies of H, O and small molecules on Ru, Rh and Ir, derived from measurements, the mean absolute error was 0.33 eV (29% of the mean size) in rev-vdW-DF2, 0.49 (43%) in r²SCAN+rVV10, 0.33 (29%) in optB88-vdW and 0.29 (25%) in RPBE. In rev-vdW-DF2, all of them were too strong. RPBE's error is mostly that of NH₃ and two alkanes, which it binds too weakly or not at all. In rev-vdW-DF2, 7 differences between them of over 0.2 eV (0.61 on average) were 25% off, and 100% had the right sign. So rev-vdW-DF2 missed our pass mark (0.2 eV and 25%, with differences under 50% off and 85% right in sign). Trends between faces are barely tested. No measured case had a halogen, a precursor or a large ligand, or was on Mo or a compound.", "A random 75 early fragments were searched again, about three times as hard and from another seed. In rev-vdW-DF2 that found a state over 0.1 eV lower (3% of a mean formation energy) in 6 of them, by at most 0.8 eV. The larger ones among them had had about 50 to 65 starts on PET-MAD, where later ones have 112."], "adsorption_energy_eV": {"reaction": "CH3I(g) → CH3I*", "rev-vdW-DF2": -0.93, "r²SCAN+rVV10": -0.96, "optB88-vdW": -0.96, "RPBE": -0.32, "range": "0.64 eV, 81% of their mean size (0.03 eV without RPBE)", "signs": "agree"}, "formation_energy_eV": {"reaction": "CH4(g) + HI(g) → CH3I* + H2(g)", "rev-vdW-DF2": -0.27, "r²SCAN+rVV10": -0.23, "optB88-vdW": -0.33, "RPBE": 0.41, "range": "0.74 eV, 239% of their mean size (0.10 eV without RPBE)", "signs": "differ, but only by RPBE's"}, "desorption": {"about": "Whole, by detailed balance with an ideal gas, assuming that every collision sticks with no barrier, on 15 sites a nm². It may react sooner. The adsorbate's atoms vibrate harmonically on a rigid slab, with imaginary modes and those under 50 cm⁻¹ raised to that, which understates the entropy of what is loosely bound.", "°C": [200, 300, 400], "rev-vdW-DF2_zero_point_change_on_adsorbing_eV": 0.01, "free_energy_of_adsorption_at_10_Pa_eV": {"rev-vdW-DF2": [0.2, 0.42, 0.64], "r²SCAN+rVV10": [0.17, 0.39, 0.61], "optB88-vdW": [0.17, 0.39, 0.61], "RPBE": [0.81, 1.03, 1.25]}, "log10_rate_constant_per_s": {"rev-vdW-DF2": [6.0, 7.5, 8.6], "r²SCAN+rVV10": [5.7, 7.2, 8.3], "optB88-vdW": [5.6, 7.2, 8.3], "RPBE": [12.4, 12.8, 13.1], "range": [6.8, 5.6, 4.8], "range_without_RPBE": [0.4, 0.3, 0.3]}}, "in_rev-vdW-DF2": {"bonded": "I to 1 Ti", "bonds_to_the_slab_Å": {"I5–Ti(s)": [2.82]}, "own_bonds_Å": {"C1–H2": 1.09, "C1–H3": 1.09, "C1–H4": 1.09, "C1–I5": 2.19}, "bader_charge_e": -0.03, "bader_charges_e": {"C1": -0.17, "H2": 0.05, "H3": 0.04, "H4": 0.05, "I5": -0.0}, "work_function_eV": {"clean": 4.59, "with_it": 3.96}, "d_band_centre_of_the_bonded_atoms_when_clean_eV": 0.99, "largest_move_of_a_slab_atom_Å": 0.1, "wavenumbers_cm-1": "24 41 56 86 100 131 459 840 841 1198 1396 1404 2978 3093 3101", "poses_and_their_eV_above_it_on_the_structures_mesh": [["I to 1 Ti", 0.0], ["I to 1 Ti", 0.04]], "structure_Å": "C1 0.00 0.00 3.35; H2 -0.36 0.91 2.87; H3 -0.20 -0.01 4.43; H4 1.05 -0.20 3.11; I5 -1.15 -1.64 2.47; Ti(s) -0.66 -1.64 -0.31"}, "run_times": ["a search for a fragment's poses with the learned potential PET-MAD (69 atoms): 215 s on 16 vCPUs (Intel Xeon).", "relaxations with a learned potential, and not DFT (69 atoms): 21 s on one shared H100.", "rev-vdW-DF2 relaxation of a slab, 6 runs (64 to 69 atoms): 52 to 138 s each on 16 vCPUs (AMD EPYC, Intel Xeon).", "rev-vdW-DF2 single point on a slab, with a search for lower electronic states, 3 runs (64 to 69 atoms): 60 to 339 s each on 16 vCPUs (AMD EPYC, Intel Xeon).", "r²SCAN+rVV10 single point on a slab, with a search for lower electronic states, 2 runs (64 to 69 atoms): 305 to 346 s each on 16 vCPUs (Intel Xeon).", "optB88-vdW single point on a slab, with a search for lower electronic states, 2 runs (64 to 69 atoms): 40 to 72 s each on 16 vCPUs (AMD EPYC, Intel Xeon).", "RPBE single point on a slab, with a search for lower electronic states, 2 runs (64 to 69 atoms): 32 to 96 s each on 16 vCPUs (Intel Xeon).", "rev-vdW-DF2 force constants of an adsorbate by finite differences in the DFT code (69 atoms): 299 s on 16 vCPUs (AMD EPYC)."]}